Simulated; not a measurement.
{"formula": "TlAs2O6", "space_group": "P-31m", "property": "Bader charges", "method": {"name": "r²SCAN, with Bader's analysis of the density", "program": "our DFT code", "known_error": "In our tests on over 100 crystals, our DFT code's and VASP's mean charges of an element differed by 0.01 e in the median, and by about 0.3 e at most, in perchlorates, where our DFT code's match a calculation with all the electrons."}, "notes": ["Sites are numbered by element in the order of the structure's list, and are given only where an element's atoms differ by 0.05 e or more.", "A Bader charge is not an oxidation state: in a salt it's usually smaller, and in an alloy it also counts how the atoms share the space.", "Our own script averages the atoms' charges, and gives any maximum of the density on a bond between two like atoms of a non-metal or metalloid to those atoms.", "The values leave out spin–orbit coupling.", "The remaining notes are on the crystal's structure and ground state.", "The gap in r²SCAN is typically 20 to 30% too narrow, by our tests."], "structure": {"cell": {"a": 4.868, "c": 11.154}, "sites": [["Tl", "1a", 0, 0, 0], ["Tl", "1b", 0, 0, 0.5], ["As", "4h", "1/3", "2/3", 0.2201], ["O", "6k", 0.3749, 0, 0.1227], ["O", "6k", 0.3809, 0, 0.6935]], "relaxed_in": "r²SCAN", "starting_structure": "a calculated one from the Open Quantum Materials Database"}, "values": {"mean_charges_e": {"Tl": 1.34, "As": 2.87, "O": -1.18}, "charges_of_unlike_sites_e": {"Tl1": 1.78, "Tl2": 0.89}, "mean_basin_volumes_Å3": {"Tl": 23.7, "As": 5.9, "O": 13.0}}, "ground_state": {"method": "r²SCAN", "program": "our DFT code", "energy_above_hull_meV_per_atom": 0, "magnetic_order": "none"}, "run_times": {"this_property": ["Our DFT code, r²SCAN single point with Bader charges (18 atoms, 256 k-points): 28 s on 4 vCPUs (AMD EPYC)."]}}